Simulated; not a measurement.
{"formula": "Mn2Ni9As", "space_group": "P4/mmm", "property": "electric field gradients and quadrupole couplings", "method": {"name": "r²SCAN", "program": "our DFT code", "known_error": "In our tests on 74 crystals, none a known magnet or with a U, 83 quadrupole couplings lay typically 10% from the measured ones, but small ones can be far off, and in four salts with nearly degenerate d orbitals Fe's Mössbauer splittings were mostly 1.6 to 3 times too large."}, "notes": ["The gradients are for atoms at rest. Vzz is the tensor's principal value of largest size. A coupling is the size of eQVzz/h, for the isotope's tabulated quadrupole moment Q (Stone, IAEA, INDC(NDS)-0833, 2021). A site's number counts its element's sites in the structure's order.", "The gradient at Ni1, Ni2, Ni3 and Ni4 is less sure than the known error says. In our repeats of gradients over 0.3 × 10²¹ V/m² that passed our other checks, our DFT code's and VASP's sizes differed by over a quarter at 17 of 48 sites of Ni and 12 of 44 of Ir, against 4% of all others.", "The gradients are those of the magnetic state, whose order, uneven filling of the orbitals or slight distortion can give a site a gradient or an asymmetry that the structure's symmetry forbids. Where it makes a site's atoms differ, the largest is given. An NQR line leaves out the hyperfine field of that order, which would split it.", "The remaining notes are on the crystal's structure and ground state.", "r²SCAN can give a metal moments that are too large, or that the real one lacks, and can choose the wrong order."], "caution": "Some of these results are doubtful; see the notes after them.", "values": {"sites": {"Mn": {"Vzz_1e21_V_per_m2": 0.36, "asymmetry": 0.0, "isotope": "55Mn", "quadrupole_coupling_size_MHz": 2.84, "highest_NQR_line_MHz": 0.853}, "Ni1": {"Vzz_1e21_V_per_m2": -3.68, "asymmetry": 0.0, "isotope": "61Ni", "quadrupole_coupling_size_MHz": 14.4, "highest_NQR_line_MHz": 7.2}, "Ni2": {"Vzz_1e21_V_per_m2": 1.17, "asymmetry": 0.1, "isotope": "61Ni", "quadrupole_coupling_size_MHz": 4.57, "highest_NQR_line_MHz": 2.29}, "Ni3": {"Vzz_1e21_V_per_m2": 1.57, "asymmetry": 0.0, "isotope": "61Ni", "quadrupole_coupling_size_MHz": 6.16, "highest_NQR_line_MHz": 3.08}, "Ni4": {"Vzz_1e21_V_per_m2": 1.54, "asymmetry": 0.82, "isotope": "61Ni", "quadrupole_coupling_size_MHz": 6.03, "highest_NQR_line_MHz": 3.33}, "As": {"Vzz_1e21_V_per_m2": 1.95, "asymmetry": 0.0, "Vzz_axis": "along c", "isotope": "75As", "quadrupole_coupling_size_MHz": 14.7, "highest_NQR_line_MHz": 7.33}}}, "structure": {"cell": {"a": 3.554, "c": 10.647}, "sites": [["Mn", "2g", 0, 0, 0.3354], ["Ni", "1c", 0.5, 0.5, 0], ["Ni", "2e", 0, 0.5, 0.5], ["Ni", "2h", 0.5, 0.5, 0.3322], ["Ni", "4i", 0, 0.5, 0.1666], ["As", "1a", 0, 0, 0]], "relaxed_in": "r²SCAN", "starting_structure": "a calculated one from the Alexandria database"}, "ground_state": {"method": "r²SCAN", "program": "our DFT code", "energy_above_hull_meV_per_atom": 14, "magnetic_order": "ferromagnetic"}, "notes_on_the_results": {"notes": ["At As, a coarser mesh of k-points changes the gradient by 6%.", "By Löwdin's projections, As's p orbital along the axis of Vzz holds 1.28 electrons, and the two across it 1.29 each on average. These counts move charge from anions to cations, so they compare only between sites with like neighbours, and to about 0.03 electron. In our tests an imbalance of under 0.2 electron followed the gradient poorly.", "At Mn, Ni1, Ni2, Ni3 and Ni4, a coarser mesh of k-points may change the gradient by up to a quarter, or by 0.04 × 10²¹ V/m² where it is small.", "Where the asymmetry is near 1, Vzz's sign and axis say little."]}, "run_times": {"this_property": ["Our DFT code, r²SCAN single point with electric field gradients, 2 runs (12 atoms, spin-polarised): 41 s (726 k-points) and 63 s (1,296 k-points) on 16 vCPUs (AMD EPYC).", "Our DFT code, r²SCAN single point (12 atoms, 726 k-points, spin-polarised): 51 s on 16 vCPUs (AMD EPYC).", "Together these used 41 vCPU-minutes."]}}